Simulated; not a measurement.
{"formula": "V3Zn", "space_group": "Cmmm", "property": "magnetic ground state among collinear orders", "method": {"name": "r²SCAN", "program": "dft", "known_error": "On metals of V to Ni other than oxides and halides in our tests, it told rightly whether a magnet has a net moment or is an antiferromagnet in 82 of 96, made strong magnets' net moments 14% too large on average, and gave moments to 13 of 22 that have no magnetic order. Its competing phases and elements may have used any of our builds. Put on one zero, their energies agreed within 0.13 meV per atom in nine of ten, but about one magnetic run in fifty ended in another state."}, "notes": ["The moments are spins alone, and a site's is that within a sphere whose radius is about 0.4 of its atom's shortest bond.", "A label such as V1 counts that element's sites, in the structure's order.", "Plain r²SCAN's moments in the antiferromagnetic metals that we tested were about right where the measured ones are large, but 1 to 2 μB too high where those are about 2 μB or less. Plain r²SCAN also gives moments, small or large, to many metals that have no magnetic order."], "caution": "Some of these results are doubtful; see the notes after them.", "values": {"magnetic_order": "antiferromagnetic", "kind_of_order_is_decided_in_this_method": false, "net_moment_μB_per_formula_unit": 0.0, "site_moments_μB": {"V1": [0.04, -0.04], "V2": [0.56, -0.56]}, "list_of_orders": [{"order": "the ground state's order (spins opposed in all of the V2–V2 pairs at 2.53 Å)", "energy_meV_per_magnetic_atom": -1.2}, {"order": "no moments", "energy_meV_per_magnetic_atom": 0}]}, "structure": {"cell": {"a": 3.118, "b": 3.973, "c": 8.647}, "sites": [["V", "2a", 0, 0, 0], ["V", "4l", 0, 0.5, 0.2466], ["Zn", "2d", 0, 0, 0.5]], "relaxed_in": "r²SCAN", "starting_structure": "a calculated one from the Alexandria database"}, "ground_state": {"method": "r²SCAN", "program": "dft", "energy_above_hull_meV_per_atom": 8}, "notes_on_the_results": {"notes": ["By their coarse meshes of k-points, the list's energies can be several meV off.", "The magnetic order is undecided, since the lowest states are too close to rank with confidence. The values are for one of them. Spins are opposed in all of the V2–V2 pairs at 2.53 Å and in none at 3.12 Å. DFT often gives a metal weak moments that the real one lacks, so this one's may not be real.", "This is the lowest state found from 11 collinear starts. The list's distances and energies, per magnetic atom, are from rougher runs with fewer k-points, on the structure relaxed from parallel spins. With the two compared states relaxed and with the full k-points, this state lies 0.5 meV per magnetic atom below the state without moments. The atoms that count as magnetic here are 2/3 of the V."]}}